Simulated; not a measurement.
{"formula": "PbAc2Br2", "space_group": "R-3m", "property": "relaxed structure and formation energy", "method": {"name": "r²SCAN+rVV10", "program": "our DFT code", "known_error": "On layered crystals in our tests, it missed measured formation enthalpies by 0.08 eV per atom and volumes by 1.9% on average."}, "notes": ["The values with spin–orbit coupling rest on a further run, with no atom moved. All the others leave it out. In our tests on six compounds, our DFT code and VASP differed by 0.01 eV per atom on average in the coupling's effect on the formation energy.", "The hull is built from a list of measured and predicted phases of these elements, in the same method. Most of those were relaxed by a learned potential and then loosely by DFT, which in a few left the potential's cell as it was.", "Without spin–orbit coupling, which lowers free atoms of Tl, Pb, Bi and Po, the cohesive energy is too high.", "The formation energy is relative to fcc Pb, fcc Ac and solid Br₂.", "Our list of phases has no other structure of this formula, so none was compared.", "Actinium has no stable isotope, so this crystal is radioactive.", "Its two gaps alone don't show whether spin–orbit coupling has inverted the bands.", "Without spin–orbit coupling, the gap in r²SCAN+rVV10 of a compound of Pb, Bi or Po can be far wider than the real one, as it is in PbTe and Bi₂Te₃.", "With spin–orbit coupling a gap in r²SCAN+rVV10 is usually too narrow, unless the bands are inverted, so it needn't be nearer the real one than the gap without."], "caution": "Some of these results are doubtful; see the notes after them.", "structure": {"cell": {"a": 4.778, "c": 29.721}, "sites": [["Pb", "3a", 0, 0, 0], ["Ac", "6c", 0, 0, 0.3962], ["Br", "6c", 0, 0, 0.2139]], "relaxed_in": "r²SCAN+rVV10", "before_relaxation": {"source": "a calculated one from the Alexandria database", "space_group": "R-3m", "cell": {"a": 4.799, "c": 32.319}, "sites": [["Pb", "3a", 0, 0, 0], ["Ac", "6c", 0, 0, 0.3916], ["Br", "6c", 0, 0, 0.2227]]}}, "values": {"formation_energy_eV_per_atom": -1.594, "energy_above_hull_meV_per_atom": 50, "cohesive_energy_eV_per_atom": 4.34, "band_gap_eV": 0.54, "gap_is_direct": false, "least_direct_gap_eV": 0.72, "density_g_per_cm3": 6.96, "volume_Å3_per_atom": 39.17, "magnetic_order": "none", "formation_energy_with_spin_orbit_eV_per_atom": -1.606, "band_gap_with_spin_orbit_eV": 0.23, "least_direct_gap_with_spin_orbit_eV": 0.59, "dimensions_of_bonding": 2, "is_polar": false, "nearest_neighbours_Å": {"Ac–Br": 3.23, "Pb–Ac": 3.33}, "neighbours": {"Pb": "6 Ac at 3.33 Å [octahedron]", "Ac": "3 Br at 3.23 Å and 3 Pb at 3.33 Å", "Br": "3 Ac at 3.23 Å"}, "lowest_mixture_of_other_formulas": [{"formula": "AcBr3", "space_group": "P6_3/m", "share_of_atoms": 0.533, "formation_energy_eV_per_atom": -2.394, "structure_is_from": "the Materials Project"}, {"formula": "Ac4Pb3", "space_group": "I-43d", "share_of_atoms": 0.467, "formation_energy_eV_per_atom": -0.787, "structure_is_by_analogy": true}], "energy_above_that_mixture_meV_per_atom": 50}, "notes_on_the_results": {"notes": ["DFT reaches this structure both by itself and after a learned potential has taken the relaxation's first steps. No distortion of lower symmetry was looked for, except any that an order of spins or orbitals brings, so the crystal may be unstable against one.", "With a gap as narrow as this crystal's, r²SCAN+rVV10 can put the wrong valley lowest, as it does in Ge.", "Through its 3 Br, Ac shares corners with 6 Ac (Ac–Br–Ac 95°). That count leaves out Pb.", "The strongest bonds, judged by their lengths, form layers, and the shortest contact between those is Br–Br at 3.94 Å.", "No moments survive from a start with parallel spins.", "The band gap is indirect, from Γ to the zone-boundary point k = (0, 0.5, 1). The least direct gap lies at the zone-boundary point k = (0, 0.5, 1). Here k is in the reciprocal axes of the conventional cell."]}, "run_times": {"relaxation_and_ground_state": ["The learned potential PET-MAD, first guess at the structure, which DFT may not use (5 atoms): 9 s on 4 vCPUs (AMD EPYC).", "Our DFT code, r²SCAN+rVV10 single point, 5 runs (5 atoms): from 23 s (256 k-points) to 39 s (50 k-points, spin-polarised) on 4 vCPUs (Intel Xeon), summing to 2.5 min.", "Our DFT code, r²SCAN+rVV10 relaxation, 4 runs (5 atoms): from 23 s (50 k-points, 2 steps) to 3.2 min (100 k-points, 13 steps) on 4 vCPUs (Intel Xeon), summing to 5.9 min.", "Our DFT code, r²SCAN+rVV10 relaxation (5 atoms, 242 k-points, 2 steps): 22 s on 16 vCPUs (Intel Xeon).", "Our DFT code, r²SCAN+rVV10 single point with band energies, 2 runs (5 atoms, 196 k-points): 22 s (bands at 95 k-points) and 35 s (bands at 26 k-points) on 4 vCPUs (Intel Xeon).", "Our DFT code, r²SCAN+rVV10+SOC single point with band energies (5 atoms, 64 k-points, bands at 9 k-points): 55 s on 4 vCPUs (Intel Xeon).", "Our DFT code, r²SCAN+rVV10+SOC single point with band energies (5 atoms, 64 k-points, with a search for the band edges over many further k-points): 63 s on 16 vCPUs (Intel Xeon).", "Together these used 64 vCPU-minutes."]}}